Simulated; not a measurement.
{"formula": "BaMg6Bi4", "space_group": "I4/mmm", "property": "relaxed structure and formation energy", "method": {"name": "r²SCAN+rVV10", "program": "dft"}, "notes": ["The values with spin–orbit coupling rest on a further run, with no atom moved. All the others leave it out. In our tests on four compounds of Pb, formation energies lay 0.12 eV per atom below measured enthalpies on average without the coupling, and 0.03 below with it.", "The hull is built from a list of measured and predicted phases of these elements, in the same method. Most of those were relaxed by a learned potential and then loosely by DFT, which in a few left the potential's cell as it was.", "Without spin–orbit coupling, which lowers free atoms of Tl, Pb, Bi and Po, the cohesive energy is too high.", "The states at the Fermi level are averaged over about 0.1 eV.", "A label such as Mg1 counts that element's sites, in the structure's order.", "The formation energy is relative to bcc Ba, hcp Mg and rhombohedral Bi.", "Our list of phases has no other structure of this formula, so none was compared."], "values": {"formation_energy_eV_per_atom": -0.384, "energy_above_hull_meV_per_atom": 117, "cohesive_energy_eV_per_atom": 2.5, "band_gap_eV": 0.0, "states_at_fermi_level_per_eV_per_atom": 0.44, "unenhanced_sommerfeld_coefficient_mJ_per_K2_per_mol_of_atoms": 1.03, "density_g_per_cm3": 5.65, "volume_Å3_per_atom": 29.92, "magnetic_order": "none", "formation_energy_with_spin_orbit_eV_per_atom": -0.357, "band_gap_with_spin_orbit_eV": 0.0, "states_at_fermi_level_with_spin_orbit_per_eV_per_atom": 0.43, "dimensions_of_bonding": 3, "is_polar": false, "nearest_neighbours_Å": {"Mg–Bi": 2.93, "Ba–Bi": 3.78}, "neighbours": {"Ba": "8 Bi at 3.78 Å and 8 Mg at 4.30 Å", "Mg1": "4 Bi at 3.04 Å and 4 Mg at 3.30 Å", "Mg2": "4 Bi (2 at 2.93 and 2 at 3.06 Å), 4 Mg at 3.30 Å and 2 Ba at 4.30 Å [1 more Mg at 3.93 Å]", "Bi1": "8 Mg (4 at 3.04 and 4 at 3.06 Å) [cube]", "Bi2": "4 Mg at 2.93 Å, 1 Bi at 3.68 Å and 4 Ba at 3.78 Å"}, "lowest_mixture_of_other_formulas": [{"formula": "Mg3Bi2", "space_group": "P-3m1", "share_of_atoms": 0.455, "formation_energy_eV_per_atom": -0.31, "structure_is_from": "the Materials Project"}, {"formula": "BaMg2Bi2", "space_group": "P-3m1", "share_of_atoms": 0.455, "formation_energy_eV_per_atom": -0.792, "structure_is_from": "the Materials Project"}, {"formula": "Mg", "share_of_atoms": 0.091}], "energy_above_that_mixture_meV_per_atom": 117}, "structure": {"cell": {"a": 4.672, "c": 30.162}, "sites": [["Ba", "2a", 0, 0, 0], ["Mg", "4d", 0, 0.5, 0.25], ["Mg", "8g", 0, 0.5, 0.1196], ["Bi", "4e", 0, 0, 0.1853], ["Bi", "4e", 0, 0, 0.439]], "relaxed_in": "r²SCAN+rVV10", "before_relaxation": {"source": "a calculated one from the Alexandria database", "space_group": "I4/mmm", "cell": {"a": 4.747, "c": 30.53}, "sites": [["Ba", "2a", 0, 0, 0], ["Mg", "4d", 0, 0.5, 0.25], ["Mg", "8g", 0, 0.5, 0.1197], ["Bi", "4e", 0, 0, 0.185], ["Bi", "4e", 0, 0, 0.4398]]}}, "notes_on_the_results": {"notes": ["DFT reaches this structure both by itself and after a learned potential has taken the relaxation's first steps. No distortion of lower symmetry was looked for, except any that an order of spins or orbitals brings, so the crystal may be unstable against one.", "No lower state came from starting with parallel or opposed spins. The relaxation ended with a net 0.06 μB in its cell of 11 atoms, which counts as only a trace, so the final run had no spin."], "on_the_method": {"known_error": "On compounds with a large volume per atom in our tests, it missed measured formation enthalpies by 0.06 eV per atom and volumes by 1.7% on average. Its competing phases and elements may have used any of our builds. Put on one zero, their energies agreed within 0.13 meV per atom in nine of ten, but about one magnetic run in fifty ended in another state."}}, "run_times": {"relaxation_and_ground_state": ["The learned potential PET-MAD, first guess at the structure, which DFT may not use (11 atoms): 9 s on 4 vCPUs (AMD EPYC).", "r²SCAN+rVV10 single point, 8 runs (11 atoms): from 6 s (128 k-points, light settings) to 18 s (128 k-points, spin-polarised, light settings) on 4 vCPUs (AMD EPYC), summing to 84 s.", "r²SCAN+rVV10 single point, 3 runs (22 atoms, spin-polarised, light settings): from 17 s (64 k-points) to 23 s (100 k-points) on 16 vCPUs (AMD EPYC), summing to 62 s.", "r²SCAN+rVV10 relaxation, 4 runs (11 atoms, spin-polarised, 5 steps): from 14 s (49 k-points) to 24 s (128 k-points) on 16 vCPUs (AMD EPYC), summing to 74 s.", "r²SCAN+rVV10 single point with band energies (11 atoms, 144 k-points, bands at 91 k-points): 10 s on 16 vCPUs (AMD EPYC).", "r²SCAN+rVV10 single point with density of states (11 atoms, 72 k-points, 576-point k-mesh for the density of states): 10 s on 16 vCPUs (AMD EPYC).", "r²SCAN+rVV10+SOC single point with density of states (11 atoms, 72 k-points, 576-point k-mesh for the density of states): 20 s on 16 vCPUs (AMD EPYC).", "Together these used 53 vCPU-minutes."]}}